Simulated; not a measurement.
{"property": "binding energies and charge levels of a defect pair", "host": "zinc-blende GaAs", "formula": "GaAs", "space_group": "F-43m", "defect": "Si on a site of Ga next to Zn on a site of Ga", "symbol": "Si_Ga–Zn_Ga", "method": "The defects' values and the gaps are calculated by DFT, and not measured. The main ones are the hybrid HSE06's, with r²SCAN's beside them where those were obtained. The program is the DFT code, a plane-wave PAW code, at 420 eV, with one mean-value k-point in each supercell. In every functional the cell is held at r²SCAN's lattice, and the host's sites and the distances between them are r²SCAN's. At each charge r²SCAN relaxed many starts in the small cell (sites, bonds made or broken, spins and random moves), and the best of those in the main cell. HSE06 then relaxed the best few at the charges that might be stable, with further starts where a carrier might settle on one atom. In the main cell the lowest states' energies add r²SCAN's change from that k-point to a 2×2×2 mesh. Charged cells have Kumagai and Oba's correction (Phys. Rev. B 89, 195205), by our own code, with the static permittivity. Band edges are the perfect crystal's in the same functional, a hybrid's from a coarse mesh plus r²SCAN's change to a fine one, and they aren't shifted to the measured gap. As a check of the size, r²SCAN's lowest structures were relaxed again in the large cell. There is no spin–orbit coupling, dispersion term or vibrational energy. Each run's spin is collinear and fixed. Open shells with no net spin were tried only on dangling bonds in a covalent crystal, or where some moments had turned over by themselves. Holes on separate anions were mostly tried only with parallel spins, so their net spin is undecided.", "known_error": "Against 60 measured levels of pairs, most of them in Si and none a deep one in an oxide, this method's HSE06 missed by 0.09 eV on average and by at most 0.42, so close levels or spins may be in the wrong order, and 14 of the 60 came out metastable or at or beyond a band's edge. Against 18 measured binding energies HSE06 missed by 0.21 eV on average and by at most 0.74, nearly always binding too strongly. Other functionals' values weren't checked against measurements. Levels in wide-gap oxides and nitrides are probably less sure, since they move with the share of exact exchange. The large cell moved about 95% of r²SCAN's levels and bindings by 0.09 eV or less, though it tends to move a layered host's further. Searching 61 defects again, with three times the random moves, found a lower state in HSE06 for 5 of them, by 0.2 to 0.5 eV, and at 7 of 183 stable charges.", "definitions": "The two parts are nearest neighbours of their kinds of site, and an interstitial lies beside its partner or on an atom beside it. A binding energy is the separate parts' energy less the pair's, so it's positive where they attract. At a fixed charge the parts share it in the cheapest way that their counted states allow, which may leave a hole (h⁺) or an electron (e⁻) to the crystal. At a given Fermi level each has its own stable charge, and electrons come and go at that level. A neutral defect is the lowest of its neutral state and its charged ones with their carriers given to the crystal, at the band's edge or self-trapped. Each charge has the lowest sites, shape and spin that were found for it, so a level may join states on unlike sites. Levels are thermodynamic. Stable charges, structures and unlabelled values are HSE06's. A level at or just beyond an edge is of a localised state, and may lie inside the real gap, above all where HSE06's is too narrow. Another functional's values are for the same charges, from its own valence band, and may lie outside its own gap. They're left out where no such state was obtained in it, or its lowest isn't counted. A state isn't counted if a carrier has over 30% of its weight spread on the far half of the atoms, so shallow, hydrogen-like levels are missing, and such a donor or acceptor shows as charged across the gap. Nor is one in which the host breaks down at an extreme charge, by joining its anions with more holes than the parts bring or by further atoms leaving their sites, though most that have a milder charge's shape do count, as do most pairs with v_O at +2. Such states weren't searched in full. A state's energy is its cell's less the perfect cell's, with its electrons exchanged at the valence band's top and no reservoir for its atoms. Its nearest atoms are in Å from its middle. An atom's moment is the spin in its share of the cell, which can be a neighbour's dangling bond's. A small v is a vacancy.", "notes_with_values_in_HSE06_unless_they_name_another_method": [], "band_gap_eV": {"HSE06": 1.35, "r2SCAN": 0.96}, "binding_energies": {"at_fixed_charge": [{"reaction": "Si_Ga(+1) + Zn_Ga(-1) → Si_Ga–Zn_Ga(0)", "binding_eV": {"HSE06": 0.31, "r2SCAN": 0.3, "r2SCAN_in_the_large_cell": 0.29}}], "by_fermi_level_in_HSE06": [{"fermi_level": "the valence band's top", "reaction": "Si_Ga(+1) + Zn_Ga(-1) → Si_Ga–Zn_Ga(0)", "binding_eV": {"HSE06": 0.31}}, {"fermi_level": "mid-gap", "reaction": "Si_Ga(+1) + Zn_Ga(-1) → Si_Ga–Zn_Ga(0)", "binding_eV": {"HSE06": 0.31}}, {"fermi_level": "the conduction band's bottom", "reaction": "Si_Ga(+1) + Zn_Ga(-1) → Si_Ga–Zn_Ga(0)", "binding_eV": {"HSE06": 0.31}}], "between_neutral_defects_in_HSE06": {"binding_eV": {"HSE06": 1.66}, "with_their_carriers_in_the_crystal": ["Si_Ga(+1)", "Zn_Ga(-1)"]}, "further_apart_in_r2SCAN": {"charge": 0, "about": "Some pairings beyond nearest neighbours, on the nearest pair's kinds of site, each relaxed once at its spin, with no search. A negative energy means that it's bound more strongly.", "pairings": [{"sites_apart_Å": 5.67, "energy_above_the_nearest_pair_eV": {"r2SCAN": 0.09}}]}}, "stable_charges_in_HSE06": [0], "charge_transition_levels": [], "parts_alone": {"Si_Ga": {"stable_charges_in_HSE06": [1], "charge_transition_levels": []}, "Zn_Ga": {"stable_charges_in_HSE06": [-1], "charge_transition_levels": []}}, "states": [{"method": "HSE06, with r²SCAN's change to the finer mesh in its energy", "charge": 0, "stable_for_fermi_levels_eV": [0.0, 1.35], "net_spin_μB": 0, "structure": "One Zn lies on a 4-fold site of Ga, with 4 As at 2.43 to 2.48 Å. One Si lies on a 4-fold site of Ga, with 4 As at 2.37 to 2.40 Å. Those two atoms are 4.00 Å apart.", "energy_eV": {"HSE06": 3612.685}, "of_which_Kumagai_Oba_correction_eV": 0, "nearest_atoms": ["Zn 1.41 -1.41 0.02", "Si -1.41 1.41 -0.02", "As -0.04 0.04 -1.37", "As -2.81 2.81 -1.38", "As -0.04 2.79 1.38", "As -2.79 0.04 1.38", "As 0.01 -2.84 1.41", "As 2.84 -0.01 1.41", "As 2.81 -2.81 -1.41"]}], "search": {"charges_tried": [-2, -1, 0, 1, 2], "r2SCAN_relaxations_in_the_small_cell": 218, "r2SCAN_relaxations_in_the_main_cell": 10, "HSE06_relaxations": 1}, "host_crystal": {"lattice": "relaxed in r²SCAN", "primitive_cell_Å": ["2.8335 -2.8335 0.0000", "-2.8335 0.0000 -2.8333", "2.8335 2.8335 0.0000"], "atoms_Å": ["Ga 0.0000 0.0000 0.0000", "As 1.4167 -1.4167 -1.4167"], "static_permittivity_in_r2SCAN_xx_yy_zz": [13.6, 13.6, 13.6], "supercells": {"small": {"atoms": 64, "nearest_image_Å": 11.3}, "main": {"atoms": 216, "nearest_image_Å": 17.0, "matrix": [[3, 6, 3], [3, 0, 3], [3, 0, -3]], "k_point": [0.23, -0.23, -0.25]}, "large": {"atoms": 440, "nearest_image_Å": 23.7}}}, "run_times": ["search of many r²SCAN relaxations, four at a time, in the small cell, 9 runs (64 atoms): 637 to 2,759 s each on 16 vCPUs (AMD EPYC).", "r²SCAN relaxation, in the main cell: 72 s on 32 vCPUs (AMD EPYC).", "r²SCAN relaxation, in the main cell, 11 runs: 7 to 19 s each on one H100.", "HSE06 band edges, in the primitive cell (2 atoms): 15 s on 32 vCPUs (AMD EPYC).", "r²SCAN band edges, in the primitive cell, 2 runs (2 atoms): 6 to 25 s each on 32 vCPUs (AMD EPYC).", "HSE06 relaxation, in the main cell, 2 runs: 16 to 19 s each on one H100.", "r²SCAN single point, in the main cell on 2×2×2 k-points: 273 s on 32 vCPUs (AMD EPYC).", "r²SCAN single point, in the main cell on 2×2×2 k-points, 5 runs: 11 to 12 s each on one H100.", "r²SCAN single point, in the main cell: 5 s on one H100.", "r²SCAN relaxation, in the large cell, 2 runs: 14 to 18 s each on one H100."]}